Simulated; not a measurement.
{"formula": "Mg2Cu3Si", "space_group": "P6_3/mmc", "property": "surface energy and work function", "of": {"face": "(1 0 -1 1)", "terminations": ["MgCu, with Si at 0.36 Å beneath it as cut", "Mg, with 2 Cu at 0.55 Å beneath it as cut"]}, "method": {"name": "r²SCAN on a slab", "program": "dft", "known_error": "In our r²SCAN tests, work functions were 0.2 eV too low on average and up to 0.7 (37 faces of 16 crystals), and five elements' mean surface energies within 21% of measurement; compounds' are untested."}, "notes": ["The surface stress is rough: in our test on one face of a metal, it went from 0.8 to 1.9 N/m with the mesh and the thickness.", "The slab's two sides differ, so its energy and stress are their means, and any pair of numbers is in the order of the terminations.", "The slab is bare and stoichiometric. A learned potential (PET-OMat) chose its cut and starting positions, from which r²SCAN relaxed it, with its middle held. A reconstruction may have been missed, and no other thickness was tried."], "values": {"mean_surface_energy_J_per_m2": 1.52, "work_function_eV": [4.41, 4.13], "mean_tensile_surface_stress_averaged_over_directions_N_per_m": 1.4, "outer_atoms_move_out_from_slab_middle_A": [{"Mg": -0.05, "Cu": -0.1}, {"Mg": -0.11}]}, "structure": {"cell": {"a": 4.977, "c": 7.821}, "sites": [["Mg", "4f", "1/3", "2/3", 0.0607], ["Cu", "6h", 0.8316, 0.6632, 0.25], ["Si", "2a", 0, 0, 0]], "relaxed_in": "r²SCAN", "starting_structure": "a calculated one from the Materials Project", "slab": {"atoms": 36, "thickness_A": 11.3, "surface_cell": {"a": 4.98, "b": 9.27, "gamma": 74.4}}}, "ground_state": {"method": "r²SCAN", "program": "dft", "energy_above_hull_meV_per_atom": 0, "magnetic_order": "none"}, "notes_on_the_results": {"notes": ["The cut breaks 29.3 Mg–Cu (2.81 to 2.90 Å), 13.5 Mg–Si (2.91 Å), 9.0 Cu–Cu (2.46 to 2.51 Å), 6.8 Cu–Si (2.44 Å) and 6.8 Mg–Mg (2.96 to 3.03 Å) bonds per nm², for the two new faces together.", "Another cut of this face gives 1.51 J/m², as the mean of its two sides.", "Another cut of this face gives 1.51 J/m²."]}, "run_times": {"this_property": ["The learned potential PET-OMat, first guess at the structure, which DFT may not use (12 atoms): 13 s on 4 vCPUs (AMD EPYC).", "The learned potential PET-OMat, screening and relaxations of candidate slabs, 4 runs (at most 112 atoms): from 69 s (1 face) to 2.6 min (12 faces) on 16 vCPUs, summing to 6.6 min.", "r²SCAN relaxation in a fixed cell, 2 runs (cell with vacuum, 4 steps): 31 s (24 atoms, 64 k-points) and 39 s (36 atoms, 40 k-points) on 4 vCPUs (AMD EPYC 9R45).", "r²SCAN relaxation in a fixed cell, 4 runs (cell with vacuum): from 63 s (36 atoms, 32 k-points, 4 steps) to 2.2 min (72 atoms, 16 k-points, 4 steps) on 16 vCPUs (AMD EPYC), summing to 6.7 min.", "r²SCAN single point, 6 runs: from 17 s (12 atoms, 1,089 k-points) to 4.0 min (24 atoms, 648 k-points) on 4 vCPUs (AMD EPYC), summing to 9.2 min.", "r²SCAN single point, 5 runs: from 30 s (24 atoms, 693 k-points) to 2.9 min (72 atoms, 36 k-points, cell with vacuum) on 16 vCPUs (AMD EPYC), summing to 8.5 min.", "Together these used 6.5 vCPU-hours.", "These runs were for 6 cuts of its faces together."]}}